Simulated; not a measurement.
{"formula": "Ta3W", "space_group": "Fm-3m", "property": "optical response and colour of a metal", "method": {"name": "r²SCAN", "program": "dft", "known_error": "In our tests on 21 metals, its reflectance near 633 nm missed the measured one by 4 percentage points in the median, but by 19 to 28 in copper, TiN and AuAl₂, and in an earlier test by 38 in VN."}, "notes": ["The spectrum is that of independent particles, without local fields or spin–orbit coupling. The free electrons' damping isn't calculated, but taken as 0.1 eV. The transitions between bands are smeared by 0.1 eV, and their lifetimes, which would smooth peaks and dips, are left out.", "A reflectance is a flat surface's at normal incidence, and the colour is that of its mirror reflection in daylight. They and ε are means over polarisations. The film is free-standing and has that mean ε, and the sunlight is AM1.5G. The sphere is far smaller than the wavelength, and a value for a range is a mean over photon energy. The dip is the lowest clear local minimum from 390 to 750 nm, and its place is only rough.", "The lowest plasmon is taken as the first energy at which ε₁ rises through zero with an ε₂ under 2, or under 5 if that zero is sharp. The strongest peak of energy loss can lie far higher. Over 8 eV ε₁ often grazes zero, so the plasmon can be many eV wide, and another zero could have counted. Its energy hasn't been tested against measurement."], "caution": "The crystal's structure or ground state is in some doubt; see the notes after the results.", "structure": {"cell": {"a": 6.526}, "sites": [["Ta", "4a", 0, 0, 0], ["Ta", "8c", 0.25, 0.25, 0.25], ["W", "4b", 0.5, 0.5, 0.5]], "relaxed_in": "r²SCAN", "starting_structure": "an ordered model of a disordered alloy, made by putting other elements into a structure from the Materials Project or the Crystallography Open Database and relaxing it with the learned potential PET-OMat"}, "values": {"unscreened_plasma_energy_of_free_electrons_eV": 8.36, "lowest_plasmon_eV": 23.31, "interband_onset_eV": null, "reflectance_percent": {"450 nm": 47, "550 nm": 45, "633 nm": 47, "650 nm": 48}, "permittivity_at_633_nm": {"ε1": -0.22, "ε2": 13}, "dip_in_reflectance": {"wavelength_nm": 570, "reflectance_percent": 44}, "interband_ε2": {"0.5 eV": 24, "0.75 eV": 9.1, "1 eV": 6.0, "1.25 eV": 5.5, "1.5 eV": 7.4, "2 eV": 12, "3 eV": 16, "5 eV": 15}, "plasmonic_quality_−ε1/ε2_at_633_nm": 0.02, "colour_CIELAB": {"L*": 73, "a*": 0, "b*": -1, "C*": 1}, "sunlight_absorbed_by_an_opaque_piece_percent": 34, "daylight_through_a_10_nm_film_percent": 30, "absorption_of_a_small_sphere_in_water_um2_per_um3": {"400 to 700 nm": 15, "700 to 1350 nm": 6.1}, "mean_interband_ε2_from_800_to_2500_nm": 8.4}, "ground_state": {"method": "r²SCAN", "program": "dft", "energy_above_hull_meV_per_atom": 24, "magnetic_order": "none"}, "notes_on_the_results": {"notes": ["The mean ε₁ first rises through zero at 1.97 eV, but with an ε₂ of 13 that is too damped to count as a plasmon. The lowest zero that is sharp, or has little loss, is the plasmon at 23.31 eV.", "Up to 8 eV, the mean ε₂ of the transitions between bands has local peaks of 18 at 3.4 eV and 22 at 5.4 eV. It is already over 1 at 0.3 eV, the lowest energy that is looked at, so no onset is given. A clear window, in which it stays under 1 just above the plasmon, is looked for only where the plasmon lies under 5 eV.", "Between 0.5 and 5 eV, a small sphere of it in water absorbs with its most prominent peak at 4.44 eV, where its cross-section for each volume is 35 μm² per μm³ and ε is 1.4 + 12i. The sphere's plasmon needs ε₁ near −3.5 and a small ε₂.", "The remaining notes are on the crystal's structure and ground state.", "The crystal lies 24 meV per atom above another structure of this formula, one from Alexandria in space group Immm."]}, "run_times": {"this_property": ["r²SCAN single point with independent-particle optics (4 atoms, 1,024 k-points, 42 empty bands): 74 s on 4 vCPUs (AMD EPYC)."]}}